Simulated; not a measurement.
{"formula": "Rb2TlSb2", "space_group": "C2/m", "property": "plasma frequency and Fermi velocity", "method": {"name": "r²SCAN+rVV10", "program": "The DFT code and BoltzTraP2 26.3.1", "known_error": "In our tests on 28 metals, its plasma frequencies missed the measured ones by 13% in the median and were mostly too high, most of all in the magnets Fe and FeSn, at 1.7 and 2.6 times the measured."}, "notes": ["BoltzTraP2 interpolated the bands from 182 irreducible k-points. The sums over the Fermi surface are at 300 K, without spin–orbit coupling. The plasma frequency is Drude's, unscreened. All electrons are taken to have one mean free path λ, which isn't calculated. Correlations that make electrons heavier are left out."], "values": {"plasma_frequency_eV": 1.96, "rms_fermi_velocity_1e5_m_per_s": 3.42, "resistivity_times_mean_free_path_1e-16_ohm_m2": 48.1, "lowest_plasma_frequency_eV": 1.35, "highest_plasma_frequency_eV": 2.45, "resistivity_times_mean_free_path_along_best_axis_1e-16_ohm_m2": 31.5, "resistivity_times_mean_free_path_along_worst_axis_1e-16_ohm_m2": 90.6}, "structure": {"cell": {"a": 12.433, "b": 5.805, "c": 12.275, "beta": 120.4}, "sites": [["Rb", "4i", 0.0061, 0, 0.1861], ["Rb", "4i", 0.1822, 0, 0.6005], ["Tl", "4i", 0.2753, 0, 0.1399], ["Sb", "4i", 0.3697, 0, 0.9469], ["Sb", "4i", 0.4825, 0, 0.6059]], "relaxed_in": "r²SCAN+rVV10", "starting_structure": "a calculated one from the Alexandria database"}, "ground_state": {"method": "r²SCAN+rVV10", "program": "dft", "energy_above_hull_meV_per_atom": 44, "magnetic_order": "none"}, "notes_on_the_results": {"notes": ["The plasma frequency is 2.45 eV along b, 1.94 at 10° from the normal to the bc plane and 1.35 at 10° from c, with a root mean square of 1.96. On their own k-mesh, these sums have 0.48 states per eV and atom at the Fermi level.", "The resistivity times λ is 31.5 × 10⁻¹⁶ Ω m² along b, 51.1 at 2° from the normal to the bc plane and 90.6 at 2° from c, with a harmonic mean of 48.1."]}, "run_times": {"this_property": ["r²SCAN+rVV10 single point with band energies, 3 runs (10 atoms, 144 k-points): from 23 s (bands at 72 k-points) to 58 s (bands at 320 k-points) on 16 vCPUs (Intel Xeon), summing to 1.8 min.", "BoltzTraP2, band interpolation and Boltzmann transport, 2 runs (10 atoms, 3 bands): 2 s (72 irreducible k-points) and 4 s (182 irreducible k-points) on 4 vCPUs (Intel Xeon).", "Together these used 29 vCPU-minutes."]}}